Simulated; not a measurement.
{"formula": "K2In3GaI6", "space_group": "C2/m", "property": "relaxed structure and formation energy", "method": {"name": "r²SCAN+rVV10", "program": "our DFT code"}, "notes": ["A learned potential took the relaxation's first steps, and DFT finished it. No distortion of lower symmetry was looked for, except any that an order of spins or orbitals brings, so the crystal may be unstable against one.", "The values with spin–orbit coupling rest on a further run, with no atom moved. All the others leave it out. In our tests on six compounds, our DFT code and VASP differed by 0.01 eV per atom on average in the coupling's effect on the formation energy.", "The hull is built from a list of measured and predicted phases of these elements, in the same method. Most of those were relaxed by a learned potential and then loosely by DFT, which in a few left the potential's cell as it was.", "A label such as In1 counts that element's sites, in the structure's order.", "The formation energy is relative to bcc K, fcc In, α-Ga and solid I₂.", "Our list of phases has no other structure of this formula, so none was compared.", "The gap of a halide in r²SCAN+rVV10 is typically 25 to 35% too narrow, by our tests."], "structure": {"cell": {"a": 21.244, "b": 4.847, "c": 9.769, "beta": 103.66}, "sites": [["K", "4i", 0.336, 0, 0.1657], ["In", "2a", 0, 0, 0], ["In", "4i", 0.3308, 0, 0.6594], ["Ga", "2c", 0, 0, 0.5], ["I", "4i", 0.1587, 0, 0.5823], ["I", "4i", 0.167, 0, 0.0874], ["I", "4i", 0.4964, 0, 0.7373]], "relaxed_in": "r²SCAN+rVV10", "before_relaxation": {"source": "a calculated one from the Alexandria database", "space_group": "C2/m", "cell": {"a": 21.653, "b": 4.954, "c": 9.945, "beta": 103.05}, "sites": [["K", "4i", 0.3346, 0, 0.1716], ["In", "2a", 0, 0, 0], ["In", "4i", 0.3323, 0, 0.6658], ["Ga", "2c", 0, 0, 0.5], ["I", "4i", 0.1589, 0, 0.5752], ["I", "4i", 0.1653, 0, 0.0809], ["I", "4i", 0.4976, 0, 0.7381]]}}, "values": {"formation_energy_eV_per_atom": -0.826, "energy_above_hull_meV_per_atom": 75, "cohesive_energy_eV_per_atom": 2.62, "band_gap_eV": 2.18, "gap_is_direct": false, "least_direct_gap_eV": 2.21, "density_g_per_cm3": 4.26, "volume_Å3_per_atom": 40.73, "magnetic_order": "none", "formation_energy_with_spin_orbit_eV_per_atom": -0.81, "band_gap_with_spin_orbit_eV": 2.13, "least_direct_gap_with_spin_orbit_eV": 2.15, "dimensions_of_bonding": 3, "is_polar": false, "nearest_neighbours_Å": {"Ga–I": 3.28, "In–I": 3.42, "K–I": 3.44}, "neighbours": {"K": "6 I at 3.44 to 3.49 Å [KI₆ octahedron]", "In1": "6 I (2 at 3.45 and 4 at 3.52 Å) [InI₆ octahedron]", "In2": "6 I at 3.42 to 3.55 Å [InI₆ octahedron, angles 86 to 95°]", "Ga": "6 I (2 at 3.28 and 4 at 3.37 Å) [GaI₆ octahedron]", "I1": "1 Ga at 3.28 Å, 3 In (2 at 3.43 and 1 at 3.55 Å) and 2 K at 3.44 Å", "I2": "3 In (1 at 3.45 and 2 at 3.46 Å) and 3 K (2 at 3.45 and 1 at 3.49 Å)", "I3": "2 Ga at 3.37 Å, 3 In (1 at 3.42 and 2 at 3.52 Å) and 1 K at 3.46 Å"}, "lowest_mixture_of_other_formulas": [{"formula": "InI", "space_group": "Cmcm", "share_of_atoms": 0.5, "formation_energy_eV_per_atom": -0.522, "structure_is_from": "the Materials Project"}, {"formula": "KI", "space_group": "Fm-3m", "share_of_atoms": 0.25, "formation_energy_eV_per_atom": -1.693, "structure_is_from": "the Materials Project"}, {"formula": "KGaI3", "space_group": "P2_1/c", "share_of_atoms": 0.208, "formation_energy_eV_per_atom": -1.038, "structure_is_from": "OQMD"}, {"formula": "Ga", "share_of_atoms": 0.042}], "energy_above_that_mixture_meV_per_atom": 75}, "notes_on_the_results": {"notes": ["Through its 6 I, In1 shares edges with 6 In and 2 Ga, and corners with 4 Ga. Through its 6 I, In2 shares edges with 6 In and 2 Ga, and a corner with 1 Ga. Through its 6 I, Ga shares edges with 6 In and 2 Ga, and corners with 6 In. That count leaves out K.", "No moments survive from a start with parallel spins.", "The band gap is indirect, from a point near k = (0.53, 0, −0.03) to the zone-boundary point k = (1, 0, 0). At their nearest, the two edges' k-points lie 0.15 Å⁻¹ apart. The least direct gap lies at the zone-boundary point k = (1, 0, 0). Here k is in the reciprocal axes of the conventional cell."], "on_the_method": {"known_error": "On compounds with a large volume per atom in our tests, it missed measured formation enthalpies by 0.06 eV per atom and volumes by 1.7% on average. Its competing phases and elements may have used any of our builds. Put on one zero, their energies agreed within 0.13 meV per atom in nine of ten, but about one magnetic run in fifty ended in another state."}}, "run_times": {"relaxation_and_ground_state": ["The learned potential PET-MAD, first guess at the structure, which DFT may not use (12 atoms): 8 s on 4 vCPUs (AMD EPYC).", "Our DFT code, r²SCAN+rVV10 single point, 2 runs (12 atoms): 18 s (15 k-points) and 41 s (25 k-points, spin-polarised) on 4 vCPUs (Intel Xeon).", "Our DFT code, r²SCAN+rVV10 relaxation, 2 runs (12 atoms): 21 s (25 k-points, 7 steps) and 26 s (96 k-points, 2 steps) on 16 vCPUs (Intel Xeon).", "Our DFT code, r²SCAN+rVV10 single point with band energies, 2 runs (12 atoms, 24 k-points): 16 s (bands at 41 k-points) and 21 s (bands at 61 k-points) on 16 vCPUs (Intel Xeon).", "Our DFT code, r²SCAN+rVV10 single point with band energies, 2 runs (12 atoms, 24 k-points, bands at 11 k-points): 27 to 28 s each on 4 vCPUs (Intel Xeon).", "Our DFT code, r²SCAN+rVV10+SOC single point with band energies (12 atoms, 15 k-points, bands at 11 k-points): 18 s on 16 vCPUs (Intel Xeon).", "Together these used 35 vCPU-minutes."]}}